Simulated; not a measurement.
{"formula": "PdCu2Zn4", "space_group": "I4/mmm", "property": "orbital make-up of the electronic states", "method": {"name": "r²SCAN, with Löwdin's projections of the states", "program": "our DFT code", "known_error": "In our tests on 61 crystals, our DFT code and VASP agreed within 0.05 eV on a centre and 1 point on a share nine times in ten, but another choice of orbitals often changes a share by 10 to 60% of itself, and typically moves a centre by 0.1 eV, or by 0.3 for an early metal's d and 0.7 for a metal's p."}, "notes": ["Our DFT code projects the states on free atoms' orbitals, made orthogonal by Löwdin's method, and our own script averages over energy, so counts and shares are approximate.", "A shell's centre is the mean energy of the middle 80% of its filled states, over all its element's atoms, and its marks are the means around their 10% and 90% points. Its count includes its share of the bonds, so a formally empty shell has one too.", "In our tests against measurement (in arXiv:1505.05245 and arXiv:2007.11150), r²SCAN put the d states of Zn and Cd 1.6 to 3.2 eV too high.", "Energies are from the Fermi level, and states are counted down to −12 eV, or −17 for Zn 3d. A shell may have gaps between its marks, so its centre is a mean and needn't be a level. Weight in a distant band can pull a mark far out, and the centre too.", "Densities of states are of both spins, and are converged to about 5%, except beside narrow peaks and in dips. Those at the Fermi level are averaged over about 0.1 eV, so beside a steep edge they take in its tail."], "caution": "Some of these results are doubtful; see the notes after them.", "structure": {"cell": {"a": 5.988, "c": 5.598}, "sites": [["Pd", "2a", 0, 0, 0], ["Cu", "4c", 0, 0.5, 0], ["Zn", "8f", 0.25, 0.25, 0.25]], "relaxed_in": "r²SCAN", "starting_structure": "a calculated one from the Alexandria database"}, "values": {"filled_shells": {"Pd 4d": {"electrons_per_atom": 9.6, "centre_eV": -3.73, "lower_mark_eV": -6.0, "upper_mark_eV": -2.4}, "Cu 3d": {"electrons_per_atom": 9.8, "centre_eV": -3.48, "lower_mark_eV": -4.6, "upper_mark_eV": -2.8}, "Zn 3d": {"electrons_per_atom": 10.0, "centre_eV": -7.66, "lower_mark_eV": -8.1, "upper_mark_eV": -7.0}}, "states_at_the_fermi_level_per_eV_per_atom": 0.3, "mean_states_per_eV_per_atom_in_ranges_from_the_fermi_level": {"−1.5 to 0 eV": 0.3, "−0.3 to 0 eV": 0.31, "0 to 0.3 eV": 0.34, "0 to 1.5 eV": 0.29}, "shares_at_the_fermi_level_percent": {"Pd 4d": 9, "Cu 3d": 7, "Zn 3d": 1, "the rest": 83}, "states_at_the_fermi_level_per_eV_per_atom_of_its_element": {"Pd 4d": 0.18, "Cu 3d": 0.069, "Zn 3d": 0.006}}, "ground_state": {"method": "r²SCAN", "program": "our DFT code", "energy_above_hull_meV_per_atom": 93, "magnetic_order": "none"}, "notes_on_the_results": {"notes": ["Within 1.5 eV of the Fermi level the density of states, per eV and atom and averaged over about 0.1 eV, is highest (0.43) at −1.30 eV. Within 1.5 eV of the Fermi level it is lowest (0.22) at the upper end of that range.", "The rest of the states lies in shells that aren't named, such as most elements' outer s, or in no orbital, as between the atoms. At the Fermi level it is so large that the named shells are a poor description. Most metals' empty p shells aren't projected on, so their neighbours' counts and shares take in part of that weight."]}, "run_times": {"this_property": ["Our DFT code, r²SCAN single point with density of states (7 atoms, 9×9×9 k-mesh, 16×16×16 k-mesh for the density of states): 15 s on 16 vCPUs (AMD EPYC)."]}}